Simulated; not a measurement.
{"formula": "KS6Br", "space_group": "P-1", "property": "spin–orbit splittings at the band edges", "method": {"name": "r²SCAN with spin–orbit coupling", "program": "dft", "known_error": "In our tests on 11 semiconductors with no atom heavier than tellurium, r²SCAN's split-off energies were typically 5% under the measured ones (in Carrier and Wei, arXiv:cond-mat/0403409), while its gaps are usually too narrow, and its spin splittings have had only one test against measurement (Sakano et al., arXiv:1205.3005)."}, "notes": ["The bands, and so the gap, were made self-consistent with spin–orbit coupling, with no atom moved.", "The crystal has an inversion, which with time reversal keeps every level twofold, so no band's spins are split.", "Coordinates of k are in the reciprocal axes of the conventional cell.", "The remaining notes are on the crystal's structure and ground state.", "The gap in r²SCAN+rVV10 is typically 20 to 30% too narrow, by our tests."], "caution": "The crystal's structure or ground state is in some doubt; see the notes after the results.", "structure": {"cell": {"a": 4.404, "b": 4.49, "c": 11.88, "alpha": 96, "beta": 102.27, "gamma": 91.1}, "sites": [["K", "1a", 0, 0, 0], ["S", "2i", -0.0291, 0.7357, 0.3765], ["S", "2i", 0.2263, 0.6806, 0.2476], ["S", "2i", 0.3979, 1.0164, 0.6909], ["Br", "1e", 0.5, 0.5, 0]], "relaxed_in": "r²SCAN+rVV10", "starting_structure": "a calculated one from the Alexandria database"}, "values": {"r²SCAN_gap_without_the_coupling_eV": 2.39, "r²SCAN_gap_with_the_coupling_eV": 2.38, "valence_top_at": "near k = (−0.32, 0.51, 0.17)", "conduction_bottom_at": "near k = (0.5, 0.21, −0.42)", "valence_spin_splitting_meV": 0, "valence_spin_splitting_coefficient_α_eV_Å": 0, "conduction_spin_splitting_meV": 0, "conduction_spin_splitting_coefficient_α_eV_Å": 0}, "ground_state": {"method": "r²SCAN+rVV10", "program": "dft", "energy_above_hull_meV_per_atom": 64, "magnetic_order": "none"}, "notes_on_the_results": {"notes": ["Without the coupling, neither edge is a threefold level that lies clear of the other bands, so no split-off energy is given.", "The remaining notes are on the crystal's structure and ground state.", "The crystal's relaxation moved far from the starting structure.", "Started from a learned potential's guess instead, DFT relaxes the crystal into another form, with space group P-1 and 27.05 Å³ per atom, which is 13 meV per atom lower, and which the energy above the hull doesn't count."]}, "run_times": {"this_property": ["r²SCAN single point (8 atoms, 50 k-points): 9 s on 4 vCPUs (Intel Xeon).", "r²SCAN single point (8 atoms, 210 k-points): 10 s on 16 vCPUs (Intel Xeon).", "r²SCAN single point with band energies (8 atoms, 50 k-points, bands at 171 k-points): 5 s on 16 vCPUs (Intel Xeon).", "r²SCAN single point with band energies (8 atoms, 50 k-points, bands at 61 k-points): 22 s on 4 vCPUs (Intel Xeon).", "r²SCAN+SOC single point with band energies (8 atoms, 50 k-points, with a search for the band edges over many further k-points): 10 s on 16 vCPUs (Intel Xeon).", "Together these used 8.7 vCPU-minutes."]}}